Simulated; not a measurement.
{"material": "P4/mmm SrNb₄O₆(001) on Pnnm NiSb₂(101)", "family": "joints between two conductors", "design": {"substrate": "NiSb2", "film": "SrNb4O6", "fit": 1}, "method": "One abrupt interface between two stoichiometric slabs in vacuum, at 0 K, with the film strained to the substrate. Indices are on the axes of each space group's standard setting. Each crystal was relaxed beforehand in r²SCAN+rVV10 in VASP. The learned potential PET-MAD ranked its faces and endings, and with D3 chose the arrangement, and but for magnetic metals and some other magnets set the film's thinning and inner displacements and each slab's far face, which DFT holds as they are. r²SCAN+rVV10 in our DFT code (PAW, 480 eV, dipole correction) relaxed up to 6 Å on each side of the interface, and the same atoms of each slab alone, for up to three pairs of endings. The values are those of the pair with the highest work of separation less the cost of its two cuts, which is the potential's less what the bare slabs gain in DFT.", "check_against_measurements": {"summary": "The works were compared with published values for 30 pairs. The 6 pairs of solid elements, whose values rest on estimated surface energies, were 0.27 J/m² off (root mean square), but the 24 of a metal on a carbide, nitride or boride, mostly measured as liquid drops and then raised by 28% (the median by which the solid metals' calculated surface energies exceed their liquids' measured surface tensions), were 1.3 J/m² too high on average, and their differences hardly beat predicting none (1.15 against 1.26 J/m²). The work functions of 41 faces, nearly all of elements, were 0.31 eV off, and 0.11 eV too low on average. Works between other compounds, and the distance, are unchecked. About a fifth of the library was added after this comparison: most of its magnets, ordered alloys and semimetals, every crystal of over 24 atoms, and those with Pr, Nd or a noble gas.", "properties": {"work of separation": {"bar": "missed, with an error in a change of 1.18 J/m², against a bar of 0.45 and 1.44 for predicting no change", "least_change_taken_as_resolved": "1.45 J/m²"}, "contact potential": {"bar": "missed, with an error in a change of 0.41 eV, against a bar of 0.30 and 0.82 for predicting no change", "least_change_taken_as_resolved": "0.45 eV"}}}, "warnings": ["Nothing tests how far the two crystals would react in time, or whether this interface could be grown. Other faces, endings or oxygen contents can give very different values."], "substrate": {"formula": "NiSb2", "space_group": "Pnnm", "lattice_lengths_A": [5.172, 6.294, 3.848], "face": "(101)", "cells_in_the_ending": 1, "outer_planes_before_relaxing": "Sb₂, Ni₂ at 0.7 Å, Sb₂ at 1.4 Å", "on_the_relaxed_bare_face": "each element's outermost atom lies at a depth of 0.0 Å for Sb and 0.8 Å for Ni", "bare_work_function_eV": 4.75}, "film": {"formula": "SrNb4O6", "space_group": "P4/mmm", "lattice_lengths_A": [4.162, 4.162, 16.19], "face": "(001)", "cells_in_the_ending": 1, "outer_planes_before_relaxing": "SrO, NbO₂ at 2.0 Å", "on_the_relaxed_bare_face": "each element's outermost atom lies at a depth of 0.0 Å for O, 0.2 Å for Sr and 1.9 Å for Nb", "note": "The lattice lengths are the unstrained crystal's, and the bare levels the strained film's.", "bare_work_function_eV": 2.3}, "fit": "5 cells of SrNb₄O₆(001) on 2 of NiSb₂(101), with [2-10] along [1-1-1], in 81.2 Å² and 158 atoms; the film is strained by −2.0% and −4.3% in the plane and +1.8% along its normal", "values": {"work_of_separation_J_per_m2": 1.31, "shortest_distance_across_A": 3.32, "contact_potential_eV": -2.45}, "standard_errors": {}, "definitions": {"work_of_separation_J_per_m2": "The energy to part the interface into two relaxed slabs, with the film still strained.", "shortest_distance_across_A": "The shortest distance between an atom of the substrate and one of the film.", "contact_potential_eV": "The film's work function less the substrate's, on the bare faces that join."}, "search": ["the learned potential PET-MAD, with D3's dispersion, relaxed 32 placings of 2 pairs of endings, and has a work of separation of 1.41 J/m² for this one", "NiSb₂ ends, before relaxing and in one cell of its face, in Sb₂, Ni₂ at 0.7 Å, Sb₂ at 1.4 Å", "SrNb₄O₆ ends, before relaxing and in one cell of its face, in SrO, NbO₂ at 2.0 Å"], "other_endings": ["in the same DFT with SrNb₄O₆ ending in NbO₂, Nb₂O at 2.2 Å, which ranks 0.36 J/m² behind: contact potential −1.97 eV and work of separation 0.95 J/m², with a bare work function of 2.78 eV for SrNb₄O₆ and Nb–Sb nearest across (its joined cell's furthest atom, of Sb, moved 0.48 Å)"], "bonding": "shortest distance across 3.32 Å (Sr–Sb, the film's atom first); contacts within 1.17 times their covalent radii and 0.7 Å of both atoms' shortest: Sr–Sb 11.1 per nm² at 3.32–3.77 Å, Sr–Ni 2.5 per nm² at 3.43–3.64 Å", "structure": {"cell_A": [[6.294, 6.446, 0.0], [-6.294, 6.446, 0.0], [0.0, 0.0, 40.96]], "symbols": "Sb Sb Ni Ni Sb Sb Sb Sb Ni Ni Sb Sb Sb Sb Ni Ni Sb Sb Sb Sb Ni Ni Sb Sb Sb Sb Ni Ni Sb Sb Sb Sb Ni Ni Sb Sb Sb Sb Ni Ni Sb Sb Sb Sb Ni Ni Sb Sb O O Nb Nb Nb O Nb O O O Nb Nb Nb O O Sr O Nb O O O Sr O O Nb Nb Nb O Nb O O O Nb Nb Nb O O Sr O Nb O O O Sr O O Nb Nb Nb O Nb O O O Nb Nb Nb O O Sr O Nb O O O Sr O O Nb Nb Nb O Nb O O O Nb Nb Nb O O Sr O Nb O O O Sr O O Nb Nb Nb O Nb O O O Nb Nb Nb O O Sr O Nb O O O Sr", "substrate_atoms": 48, "positions_from_the_learned_potential_A": [[2.21, 5.51, 6.63], [0.94, 2.29, 6.63], [0.05, 0.08, 7.42], [3.09, 3.31, 7.42], [-2.28, 7.42, 7.8], [-0.86, 10.64, 7.81], [2.24, 3.59, 9.7], [-5.39, 6.81, 9.7], [-0.02, 4.51, 10.29], [-3.13, 7.74, 10.29], [4.03, 5.44, 10.98], [-0.89, 8.66, 10.98], [-4.02, 7.89, 12.7], [0.9, 4.65, 12.69], [0.02, 2.35, 13.38], [3.14, 5.58, 13.39], [-2.24, 9.73, 13.99], [5.4, 6.5, 13.96], [2.31, 5.82, 15.89], [0.92, 2.57, 15.87], [-0.04, 0.29, 16.3], [3.2, 3.49, 16.32], [-2.19, 7.68, 17.04], [-0.9, 10.96, 17.04], [-4.08, 5.51, 6.63], [0.94, 8.73, 6.63], [0.05, 6.53, 7.42], [-3.2, 3.31, 7.42], [4.01, 7.42, 7.8], [-0.86, 4.2, 7.81], [2.24, 10.04, 9.7], [0.9, 6.81, 9.7], [-0.02, 10.96, 10.29], [3.16, 7.74, 10.29], [-2.26, 5.44, 10.98], [-0.89, 2.21, 10.98], [2.26, 7.87, 12.69], [0.88, 11.1, 12.7], [0.02, 8.8, 13.4], [-3.18, 5.58, 13.38], [-2.25, 3.28, 13.93], [-0.91, 6.49, 13.92], [-4.04, 5.82, 15.89], [0.88, 9.07, 15.89], [-0.01, 6.76, 16.19], [-3.11, 3.51, 16.24], [4.08, 7.74, 17.02], [-0.94, 4.54, 16.8], [-4.46, 6.01, 34.32], [-0.68, 11.17, 34.33], [1.21, 10.53, 34.2], [-4.46, 6.0, 32.26], [-0.68, 11.17, 32.25], [-0.05, 0.21, 32.04], [1.21, 10.52, 30.03], [-4.46, 6.01, 30.03], [-0.68, 11.17, 30.03], [-0.05, 0.21, 27.96], [-4.46, 6.01, 27.87], [-0.68, 11.17, 27.87], [1.21, 10.52, 25.88], [-4.46, 6.01, 25.72], [-0.68, 11.17, 25.72], [-0.05, 0.2, 23.86], [1.17, 10.54, 23.67], [1.17, 10.55, 21.64], [-4.48, 6.03, 21.65], [-0.69, 11.23, 21.49], [1.54, 10.38, 19.8], [-0.08, 0.44, 19.69], [-0.69, 4.72, 34.32], [-3.2, 3.43, 34.33], [-1.31, 2.79, 34.2], [-0.68, 4.71, 32.26], [-3.2, 3.43, 32.25], [-2.57, 5.36, 32.04], [-1.31, 2.79, 30.03], [-0.68, 4.72, 30.03], [-3.2, 3.43, 30.03], [-2.57, 5.37, 27.96], [-0.68, 4.72, 27.87], [-3.2, 3.43, 27.87], [-1.31, 2.79, 25.88], [-0.68, 4.72, 25.72], [-3.2, 3.43, 25.72], [-2.6, 5.36, 23.84], [-1.44, 2.7, 23.8], [-1.3, 2.81, 21.81], [-0.74, 4.75, 22.04], [-3.18, 3.41, 21.82], [-0.97, 2.93, 19.95], [-2.52, 5.2, 19.72], [0.57, 8.59, 34.32], [-1.94, 7.3, 34.33], [-0.05, 6.66, 34.2], [0.58, 8.58, 32.26], [-1.94, 7.3, 32.25], [-1.31, 9.23, 32.04], [-0.05, 6.65, 30.03], [0.58, 8.59, 30.03], [-1.94, 7.3, 30.03], [-1.31, 9.23, 27.96], [0.58, 8.59, 27.87], [-1.94, 7.3, 27.87], [-0.05, 6.66, 25.88], [0.58, 8.59, 25.72], [-1.94, 7.3, 25.72], [-1.32, 9.24, 23.87], [-0.21, 6.82, 23.75], [-0.09, 6.64, 21.77], [0.48, 8.61, 21.67], [-1.99, 7.25, 21.46], [0.29, 6.37, 19.94], [-1.56, 9.35, 19.89], [4.35, 7.3, 34.32], [1.84, 6.01, 34.33], [3.73, 5.37, 34.2], [4.35, 7.29, 32.26], [1.84, 6.01, 32.25], [2.47, 7.94, 32.04], [3.73, 5.37, 30.03], [4.35, 7.3, 30.03], [1.84, 6.01, 30.03], [2.47, 7.94, 27.96], [4.35, 7.3, 27.87], [1.84, 6.01, 27.87], [3.72, 5.37, 25.88], [4.35, 7.3, 25.72], [1.84, 6.01, 25.72], [2.43, 8.01, 23.84], [3.94, 5.38, 23.75], [3.67, 5.4, 21.77], [4.33, 7.31, 21.6], [1.85, 6.11, 22.17], [3.29, 5.2, 19.94], [2.3, 7.9, 19.81], [3.09, 3.43, 34.32], [0.58, 2.14, 34.33], [-3.83, 7.95, 34.2], [3.09, 3.42, 32.26], [0.58, 2.14, 32.25], [1.21, 4.08, 32.04], [-3.83, 7.94, 30.03], [3.09, 3.43, 30.03], [0.58, 2.14, 30.03], [1.21, 4.08, 27.96], [3.09, 3.43, 27.87], [0.58, 2.14, 27.87], [-3.83, 7.94, 25.88], [3.1, 3.43, 25.72], [0.58, 2.14, 25.72], [1.2, 4.08, 23.79], [-3.7, 7.78, 23.75], [-3.87, 7.96, 21.76], [3.17, 3.4, 22.01], [0.55, 2.08, 22.17], [-4.2, 8.29, 19.92], [1.22, 4.11, 19.22]], "relaxed_positions_A": [[2.21, 5.51, 6.63], [0.94, 2.29, 6.63], [0.05, 0.08, 7.42], [3.09, 3.31, 7.42], [-2.28, 7.42, 7.8], [-0.86, 10.64, 7.81], [2.24, 3.59, 9.7], [-5.39, 6.81, 9.7], [-0.02, 4.51, 10.29], [-3.13, 7.74, 10.29], [4.03, 5.44, 10.98], [-0.89, 8.66, 10.98], [-4.01, 7.85, 12.7], [0.87, 4.61, 12.71], [0.02, 2.3, 13.39], [3.13, 5.53, 13.39], [-2.24, 9.69, 14.01], [5.39, 6.46, 13.99], [2.31, 5.83, 15.9], [0.91, 2.59, 15.89], [-0.04, 0.31, 16.3], [3.2, 3.51, 16.32], [-2.21, 7.71, 17.06], [-0.91, 10.99, 17.07], [-4.08, 5.51, 6.63], [0.94, 8.73, 6.63], [0.05, 6.53, 7.42], [-3.2, 3.31, 7.42], [4.01, 7.42, 7.8], [-0.86, 4.2, 7.81], [2.24, 10.04, 9.7], [0.9, 6.81, 9.7], [-0.02, 10.96, 10.29], [3.16, 7.74, 10.29], [-2.26, 5.44, 10.98], [-0.89, 2.21, 10.98], [2.27, 7.83, 12.7], [0.86, 11.07, 12.7], [0.02, 8.76, 13.4], [-3.17, 5.54, 13.39], [-2.25, 3.24, 13.95], [-0.91, 6.46, 13.98], [-4.04, 5.84, 15.91], [0.86, 9.09, 15.9], [-0.01, 6.77, 16.24], [-3.11, 3.53, 16.25], [4.07, 7.77, 17.02], [-0.93, 4.54, 16.83], [-4.47, 6.02, 34.33], [-0.69, 11.18, 34.35], [1.2, 10.54, 34.21], [-4.46, 6.02, 32.28], [-0.68, 11.18, 32.26], [-0.06, 0.22, 32.05], [1.2, 10.53, 30.04], [-4.46, 6.02, 30.04], [-0.68, 11.18, 30.04], [-0.06, 0.22, 27.97], [-4.46, 6.02, 27.88], [-0.69, 11.18, 27.88], [1.2, 10.53, 25.89], [-4.46, 6.02, 25.73], [-0.69, 11.18, 25.73], [-0.06, 0.21, 23.82], [1.15, 10.55, 23.72], [1.19, 10.55, 21.67], [-4.48, 6.03, 21.72], [-0.69, 11.23, 21.54], [1.5, 10.41, 19.82], [-0.07, 0.41, 19.72], [-0.69, 4.74, 34.33], [-3.2, 3.44, 34.35], [-1.31, 2.8, 34.21], [-0.69, 4.73, 32.28], [-3.2, 3.44, 32.26], [-2.57, 5.38, 32.05], [-1.31, 2.8, 30.04], [-0.69, 4.73, 30.04], [-3.2, 3.44, 30.04], [-2.57, 5.38, 27.97], [-0.69, 4.73, 27.88], [-3.2, 3.44, 27.88], [-1.32, 2.8, 25.89], [-0.69, 4.73, 25.73], [-3.2, 3.45, 25.73], [-2.6, 5.38, 23.81], [-1.42, 2.72, 23.82], [-1.29, 2.81, 21.81], [-0.72, 4.75, 22.03], [-3.19, 3.43, 21.86], [-1.02, 2.95, 19.95], [-2.52, 5.21, 19.76], [0.57, 8.6, 34.33], [-1.94, 7.31, 34.35], [-0.05, 6.67, 34.21], [0.57, 8.59, 32.28], [-1.94, 7.31, 32.26], [-1.31, 9.24, 32.05], [-0.06, 6.67, 30.04], [0.57, 8.6, 30.04], [-1.94, 7.31, 30.04], [-1.32, 9.25, 27.97], [0.57, 8.6, 27.88], [-1.94, 7.31, 27.88], [-0.06, 6.67, 25.89], [0.57, 8.6, 25.73], [-1.94, 7.31, 25.73], [-1.32, 9.25, 23.84], [-0.22, 6.81, 23.77], [-0.08, 6.64, 21.78], [0.5, 8.62, 21.72], [-1.98, 7.26, 21.48], [0.28, 6.41, 19.94], [-1.48, 9.33, 19.93], [4.34, 7.31, 34.33], [1.83, 6.02, 34.35], [3.72, 5.38, 34.21], [4.35, 7.3, 32.28], [1.83, 6.02, 32.26], [2.46, 7.96, 32.05], [3.72, 5.38, 30.04], [4.35, 7.31, 30.04], [1.83, 6.02, 30.04], [2.46, 7.96, 27.97], [4.35, 7.31, 27.88], [1.83, 6.02, 27.88], [3.72, 5.38, 25.89], [4.35, 7.31, 25.73], [1.83, 6.02, 25.73], [2.45, 8.01, 23.8], [3.91, 5.39, 23.77], [3.67, 5.4, 21.77], [4.33, 7.33, 21.64], [1.84, 6.08, 22.17], [3.33, 5.29, 19.92], [2.31, 7.9, 19.84], [3.09, 3.45, 34.33], [0.57, 2.15, 34.35], [-3.83, 7.96, 34.21], [3.09, 3.44, 32.28], [0.57, 2.15, 32.26], [1.2, 4.09, 32.05], [-3.83, 7.96, 30.04], [3.09, 3.44, 30.04], [0.57, 2.15, 30.04], [1.2, 4.09, 27.97], [3.09, 3.44, 27.88], [0.57, 2.15, 27.88], [-3.83, 7.96, 25.89], [3.09, 3.44, 25.73], [0.57, 2.16, 25.73], [1.21, 4.08, 23.76], [-3.7, 7.83, 23.77], [-3.87, 7.97, 21.76], [3.14, 3.42, 21.98], [0.55, 2.11, 22.14], [-4.19, 8.24, 19.92], [1.23, 4.11, 19.32]], "largest_force_eV_per_A": 0.024}, "run_times": ["structure search with the learned potential PET-MAD and D3 (158 atoms): 350 s on 16 vCPUs (AMD EPYC).", "r²SCAN+rVV10 relaxation of a slab in our DFT code, 2 runs (48 to 158 atoms): 47 to 376 s each on 16 vCPUs (AMD EPYC).", "r²SCAN+rVV10 single point of a slab in our DFT code, 2 runs (48 to 158 atoms): 47 to 508 s each on 16 vCPUs (AMD EPYC).", "r²SCAN+rVV10 relaxation of a slab in our DFT code, 3 runs (110 to 158 atoms): 603 to 2,246 s each on 16 vCPUs (AMD EPYC).", "r²SCAN+rVV10 single point of a slab in our DFT code, 3 runs (110 to 158 atoms): 529 to 2,919 s each on 16 vCPUs (AMD EPYC)."]}